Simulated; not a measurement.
{"material": "Pb(111) on CaMoO₄(112) (scheelite structure)", "family": "metal films on oxides and halides", "design": {"metal": "Pb(111)", "substrate": "CaMoO4(112)"}, "interface": "Pb(111) on CaMoO₄(112) (scheelite structure)", "metal_structure": "fcc", "model": "A clean film on a clean face, at 0 K. It is strained to a common cell with at least six of its atoms to a layer, and never to a smaller one or a multiple of that, even where the two lattices match, so it usually meets the face at many different sites. The work of adhesion is the work to part them, or twice the metal's surface energy if that is less. The contact angle follows from it by the Young–Dupré equation.", "method": "r²SCAN+rVV10 with PAW at 450 eV, in the DFT code. The learned potential PET-MAD searched for the face's reconstruction and the film's placing, and DFT relaxed the lowest that it found, with the ceramic's lower half held and the film's outer layers rigid. There is no dipole correction. Each material's crystal and surface energy, and an insulator's band edges, were calculated once beforehand, and aren't among this design's timed runs.", "check_against_measurements": {"summary": "The work of adhesion was compared with published wetting, mostly read at second hand (Harding 1970, Ogino 1973, Li 1992, Gladkikh 2015, and others). Nearly all is of liquid drops, whose works were divided by 0.78, the median ratio of the liquids' measured tensions to the calculated surface energies. On 46 pairs, changes were 0.73 J/m² off, against 0.84 for predicting none, but changes of substrate alone were no better than predicting none, and Fe, Co and Ni on silica came out about 1 J/m² too low. So the least change is supported only for a change of metal. A single contact angle, fitted to all pairs, does better, at 0.60. Pairs that reacted in the laboratory were left out, though some are allowed here, such as Ti on MgO. The angle was not scored, and the height and the barrier are unchecked. Three pairs that were found later, on Y₂O₃ and BaTiO₃, were missed by 0.4 to 0.6 J/m², and leave those figures nearly as they are. Only 16 of the listed crystals were compared, so the rest are unchecked, as are films of Sb, Bi and compounds.", "properties": {"work of adhesion": {"bar": "missed, with an error in a change of 0.73 J/m² where at most 0.45 was allowed, and 73% of signs right where 80% were needed", "least_change_taken_as_resolved": "0.8 J/m²"}}, "failed": {"a work of adhesion's change between two substrates": "an error in a change of 0.68 J/m², against a bar of 0.45 and 0.60 for predicting no change"}}, "warnings": ["A barrier below about 1 eV may be no barrier at all, since r²SCAN's Fermi level stops near its own conduction edge, which lies up to 0.8 eV below HSE06's.", "There is no Hubbard U, and no spin unless the metal is a magnet, so electrons that pass to the oxide's cations are poorly described."], "work_of_adhesion_J_per_m2": 0.38, "work_to_part_J_per_m2": 0.38, "work_to_part_before_sides_relax_J_per_m2": 0.41, "work_to_part_by_PET_MAD_J_per_m2": 0.25, "given_back_as_sides_relax_J_per_m2": {"film": 0.01, "ceramic": 0.02}, "contact_angle_degrees": 101, "metal_surface_energy_J_per_m2": 0.47, "ceramic_surface_energy_mean_of_both_faces_J_per_m2": 0.8, "first_layer_above_highest_ceramic_atom_angstrom": 2.03, "first_layer_to_nearest_ceramic_atom": {"Pb–O": {"least_angstrom": 2.7, "mean_angstrom": 3.22, "film_atoms": 14, "film_atoms_near_the_least": 6, "near_means_within_angstrom": 0.35}, "Pb–Ca": {"least_angstrom": 3.8, "mean_angstrom": 4.3, "film_atoms": 14, "film_atoms_near_the_least": 6, "near_means_within_angstrom": 0.35}, "Pb–Mo": {"least_angstrom": 3.94, "mean_angstrom": 4.37, "film_atoms": 14, "film_atoms_near_the_least": 8, "near_means_within_angstrom": 0.35}}, "in_the_top_angstrom_of_a_cell_of_the_bare_face": "2 O", "area_angstrom2": 148.8, "film_principal_strains": [0.0569, -0.0534], "angle_as_laid_between_film_shortest_in_plane_bond_and_face_shortest_repeat_degrees": 0.0, "k_mesh": [4, 1, 1], "electron_barrier_with_HSE06_edges_eV": 0.61, "ceramic_HSE06_gap_on_its_mesh_eV": 4.86, "barrier_range_over_the_middle_atoms_eV": 0.53, "barrier_definition": "The bulk's HSE06 conduction edge, lined up on the electrostatic potential at the slab's middle atoms, less the slab's r²SCAN+rVV10 Fermi level. The range is the span of those atoms' line-ups. That span is between single sites of a thin, relaxed slab, and isn't the mean's error. In 173 test designs the innermost atoms alone moved the mean by at most about 0.25 eV.", "bulk_HSE06_and_r2SCAN_edges_seconds_on_16_CPUs": 61, "crystals": ["CaMoO₄ is indexed in I41/a, with a = 5.202 Å, c = 11.306 Å, as DFT relaxed it. It started from the Crystallography Open Database's entry 1570754, which PET-MAD relaxed first."], "structure_relaxed_by_PET_MAD": {"cell_angstrom": [[0.0, 6.744, 0.0], [-22.07, 0.0, 0.0], [0.0, 0.0, 31.546]], "elements": ["O", "O", "O", "O", "O", "O", "O", "O", "O", "O", "O", "O", "Ca", "Ca", "Ca", "Ca", "Ca", "Ca", "Mo", "Mo", "Mo", "Mo", "Mo", "Mo", "O", "O", "O", "O", "O", "O", "O", "O", "O", "O", "O", "O", "O", "O", "O", "O", "O", "O", "O", "O", "O", "O", "O", "O", "Ca", "Ca", "Ca", "Ca", "Ca", "Ca", "Mo", "Mo", "Mo", "Mo", "Mo", "Mo", "O", "O", "O", "O", "O", "O", "O", "O", "O", "O", "O", "O", "O", "O", "O", "O", "O", "O", "O", "O", "O", "O", "O", "O", "Ca", "Ca", "Ca", "Ca", "Ca", "Ca", "Mo", "Mo", "Mo", "Mo", "Mo", "Mo", "O", "O", "O", "O", "O", "O", "O", "O", "O", "O", "O", "O", "Pb", "Pb", "Pb", "Pb", "Pb", "Pb", "Pb", "Pb", "Pb", "Pb", "Pb", "Pb", "Pb", "Pb", "Pb", "Pb", "Pb", "Pb", "Pb", "Pb", "Pb", "Pb", "Pb", "Pb", "Pb", "Pb", "Pb", "Pb", "Pb", "Pb", "Pb", "Pb", "Pb", "Pb", "Pb", "Pb", "Pb", "Pb", "Pb", "Pb", "Pb", "Pb", "Pb", "Pb", "Pb", "Pb", "Pb", "Pb", "Pb", "Pb", "Pb", "Pb", "Pb", "Pb", "Pb", "Pb"], "positions_angstrom": [[-1.695, 5.919, 5.5], [-9.052, 5.919, 5.5], [-16.409, 5.919, 5.5], [-1.399, 2.214, 6.372], [-8.756, 2.214, 6.372], [-16.112, 2.214, 6.372], [-6.949, 4.402, 6.59], [-14.306, 4.402, 6.59], [-21.662, 4.402, 6.59], [-5.829, 1.802, 6.787], [-13.186, 1.802, 6.787], [-20.543, 1.802, 6.787], [-5.646, 6.228, 7.315], [-13.003, 6.228, 7.315], [-20.36, 6.228, 7.315], [-3.587, 2.626, 7.288], [-10.944, 2.626, 7.288], [-18.301, 2.626, 7.288], [-1.885, 6.106, 7.173], [-9.242, 6.106, 7.173], [-16.599, 6.106, 7.173], [-22.014, 2.782, 7.171], [-7.3, 2.782, 7.171], [-14.657, 2.782, 7.171], [-3.403, 0.334, 7.366], [-10.76, 0.334, 7.366], [-18.117, 0.334, 7.366], [-2.314, 4.508, 7.869], [-9.671, 4.508, 7.869], [-17.028, 4.508, 7.869], [-0.401, 0.045, 7.966], [-7.758, 0.045, 7.966], [-15.115, 0.045, 7.966], [-5.136, 4.104, 8.541], [-12.493, 4.104, 8.541], [-19.85, 4.104, 8.541], [-0.275, 2.772, 8.938], [-7.632, 2.772, 8.938], [-14.988, 2.772, 8.938], [-5.15, 0.11, 9.483], [-12.507, 0.11, 9.483], [-19.864, 0.11, 9.483], [-3.348, 2.328, 9.581], [-10.704, 2.328, 9.581], [-18.061, 2.328, 9.581], [-2.224, 6.48, 10.025], [-9.581, 6.48, 10.025], [-16.938, 6.48, 10.025], [-1.839, 4.098, 10.274], [-9.196, 4.098, 10.274], [-16.553, 4.098, 10.274], [0.0, 0.726, 10.274], [-7.357, 0.726, 10.274], [-14.714, 0.726, 10.274], [-5.518, 4.098, 10.274], [-12.874, 4.098, 10.274], [-20.231, 4.098, 10.274], [-3.678, 0.726, 10.274], [-11.035, 0.726, 10.274], [-18.392, 0.726, 10.274], [-6.943, 5.102, 10.598], [-14.301, 5.101, 10.598], [-21.659, 5.1, 10.597], [-5.862, 2.511, 11.013], [-13.219, 2.513, 11.015], [-20.572, 2.51, 11.011], [-4.052, 4.686, 11.105], [-11.407, 4.687, 11.101], [-18.762, 4.688, 11.1], [-1.53, 2.074, 11.682], [-8.891, 2.069, 11.682], [-16.246, 2.068, 11.682], [-4.046, 0.72, 12.023], [-11.406, 0.719, 12.022], [-18.755, 0.719, 12.025], [-1.406, 4.792, 12.643], [-8.765, 4.793, 12.631], [-16.12, 4.8, 12.646], [-6.883, 0.318, 12.793], [-14.24, 0.32, 12.795], [-21.59, 0.315, 12.789], [-5.788, 4.517, 13.339], [-13.14, 4.52, 13.337], [-20.496, 4.512, 13.317], [-5.565, 2.214, 13.273], [-12.923, 2.213, 13.283], [-20.275, 2.208, 13.277], [-3.553, 5.388, 13.238], [-10.91, 5.388, 13.228], [-18.27, 5.388, 13.234], [-1.874, 2.07, 13.435], [-9.232, 2.066, 13.436], [-16.591, 2.064, 13.434], [-22.017, 5.463, 13.45], [-7.313, 5.465, 13.451], [-14.664, 5.468, 13.46], [-3.344, 3.054, 13.807], [-10.696, 3.06, 13.804], [-18.054, 3.058, 13.797], [-2.236, 0.454, 14.034], [-9.61, 0.453, 14.041], [-16.958, 0.45, 14.056], [-0.418, 2.636, 14.267], [-7.774, 2.628, 14.263], [-15.14, 2.637, 14.263], [-7.603, 5.621, 15.154], [-14.923, 5.624, 15.17], [-0.209, 5.616, 15.157], [-6.924, 0.878, 17.347], [-6.864, 4.238, 17.345], [-10.027, 2.823, 17.394], [-13.142, 1.289, 17.33], [-10.059, 6.204, 17.305], [-13.142, 4.66, 17.289], [-16.38, 3.334, 17.36], [-19.501, 1.787, 17.328], [-16.396, 6.72, 17.224], [-19.466, 5.16, 17.324], [-22.701, 3.813, 17.34], [-3.757, 2.295, 17.342], [-22.738, 7.203, 17.361], [-3.747, 5.666, 17.366], [-4.872, 0.595, 20.086], [-4.835, 3.965, 20.121], [-8.035, 2.559, 20.14], [-11.186, 1.099, 20.1], [-8.05, 5.936, 20.097], [-11.175, 4.484, 20.11], [-14.312, 2.997, 20.047], [-17.509, 1.648, 20.092], [-14.347, 6.368, 20.021], [-17.515, 5.021, 20.099], [-20.621, 3.464, 20.068], [-23.843, 2.139, 20.151], [-20.616, 6.842, 20.051], [-23.811, 5.507, 20.128], [-3.087, 0.348, 23.186], [-3.087, 3.72, 23.186], [-6.24, 2.275, 23.186], [-9.392, 0.83, 23.186], [-6.24, 5.647, 23.186], [-9.392, 4.202, 23.186], [-12.545, 2.756, 23.186], [-15.698, 1.311, 23.186], [-12.545, 6.128, 23.186], [-15.698, 4.683, 23.186], [-18.851, 3.238, 23.186], [-22.004, 1.793, 23.186], [-18.851, 6.61, 23.186], [-22.004, 5.165, 23.186], [-7.29, 0.669, 26.046], [-7.29, 4.041, 26.046], [-10.443, 2.596, 26.046], [-13.596, 1.151, 26.046], [-10.443, 5.968, 26.046], [-13.596, 4.523, 26.046], [-16.749, 3.078, 26.046], [-19.902, 1.632, 26.046], [-16.749, 6.45, 26.046], [-19.902, 5.004, 26.046], [-23.055, 3.559, 26.046], [-4.138, 2.114, 26.046], [-23.055, 6.932, 26.046], [-4.138, 5.486, 26.046]]}, "structure_relaxed_by_DFT": {"cell_angstrom": [[0.0, 6.744, 0.0], [-22.07, 0.0, 0.0], [0.0, 0.0, 31.546]], "elements": ["O", "O", "O", "O", "O", "O", "O", "O", "O", "O", "O", "O", "Ca", "Ca", "Ca", "Ca", "Ca", "Ca", "Mo", "Mo", "Mo", "Mo", "Mo", "Mo", "O", "O", "O", "O", "O", "O", "O", "O", "O", "O", "O", "O", "O", "O", "O", "O", "O", "O", "O", "O", "O", "O", "O", "O", "Ca", "Ca", "Ca", "Ca", "Ca", "Ca", "Mo", "Mo", "Mo", "Mo", "Mo", "Mo", "O", "O", "O", "O", "O", "O", "O", "O", "O", "O", "O", "O", "O", "O", "O", "O", "O", "O", "O", "O", "O", "O", "O", "O", "Ca", "Ca", "Ca", "Ca", "Ca", "Ca", "Mo", "Mo", "Mo", "Mo", "Mo", "Mo", "O", "O", "O", "O", "O", "O", "O", "O", "O", "O", "O", "O", "Pb", "Pb", "Pb", "Pb", "Pb", "Pb", "Pb", "Pb", "Pb", "Pb", "Pb", "Pb", "Pb", "Pb", "Pb", "Pb", "Pb", "Pb", "Pb", "Pb", "Pb", "Pb", "Pb", "Pb", "Pb", "Pb", "Pb", "Pb", "Pb", "Pb", "Pb", "Pb", "Pb", "Pb", "Pb", "Pb", "Pb", "Pb", "Pb", "Pb", "Pb", "Pb", "Pb", "Pb", "Pb", "Pb", "Pb", "Pb", "Pb", "Pb", "Pb", "Pb", "Pb", "Pb", "Pb", "Pb"], "positions_angstrom": [[-1.695, 5.919, 5.5], [-9.052, 5.919, 5.5], [-16.409, 5.919, 5.5], [-1.399, 2.214, 6.372], [-8.756, 2.214, 6.372], [-16.112, 2.214, 6.372], [-6.949, 4.402, 6.59], [-14.306, 4.402, 6.59], [-21.662, 4.402, 6.59], [-5.829, 1.802, 6.787], [-13.186, 1.802, 6.787], [-20.543, 1.802, 6.787], [-5.646, 6.228, 7.315], [-13.003, 6.228, 7.315], [-20.36, 6.228, 7.315], [-3.587, 2.626, 7.288], [-10.944, 2.626, 7.288], [-18.301, 2.626, 7.288], [-1.885, 6.106, 7.173], [-9.242, 6.106, 7.173], [-16.599, 6.106, 7.173], [-22.014, 2.782, 7.171], [-7.3, 2.782, 7.171], [-14.657, 2.782, 7.171], [-3.403, 0.334, 7.366], [-10.76, 0.334, 7.366], [-18.117, 0.334, 7.366], [-2.314, 4.508, 7.869], [-9.671, 4.508, 7.869], [-17.028, 4.508, 7.869], [-0.401, 0.045, 7.966], [-7.758, 0.045, 7.966], [-15.115, 0.045, 7.966], [-5.136, 4.104, 8.541], [-12.493, 4.104, 8.541], [-19.85, 4.104, 8.541], [-0.275, 2.772, 8.938], [-7.632, 2.772, 8.938], [-14.988, 2.772, 8.938], [-5.15, 0.11, 9.483], [-12.507, 0.11, 9.483], [-19.864, 0.11, 9.483], [-3.348, 2.328, 9.581], [-10.704, 2.328, 9.581], [-18.061, 2.328, 9.581], [-2.224, 6.48, 10.025], [-9.581, 6.48, 10.025], [-16.938, 6.48, 10.025], [-1.839, 4.098, 10.274], [-9.196, 4.098, 10.274], [-16.553, 4.098, 10.274], [0.0, 0.726, 10.274], [-7.357, 0.726, 10.274], [-14.714, 0.726, 10.274], [-5.518, 4.098, 10.274], [-12.874, 4.098, 10.274], [-20.231, 4.098, 10.274], [-3.678, 0.726, 10.274], [-11.035, 0.726, 10.274], [-18.392, 0.726, 10.274], [-6.956, 5.098, 10.56], [-14.314, 5.098, 10.552], [-21.675, 5.096, 10.552], [-5.844, 2.502, 10.984], [-13.202, 2.503, 10.984], [-20.552, 2.499, 10.976], [-4.055, 4.714, 11.078], [-11.41, 4.716, 11.075], [-18.763, 4.716, 11.067], [-1.544, 2.059, 11.585], [-8.903, 2.059, 11.584], [-16.258, 2.052, 11.586], [-4.044, 0.725, 12.011], [-11.408, 0.725, 12.009], [-18.754, 0.723, 12.012], [-1.45, 4.787, 12.554], [-8.812, 4.785, 12.543], [-16.16, 4.789, 12.564], [-6.884, 0.318, 12.68], [-14.243, 0.319, 12.698], [-21.59, 0.318, 12.663], [-5.806, 4.488, 13.205], [-13.162, 4.489, 13.197], [-20.512, 4.477, 13.151], [-5.585, 2.188, 13.313], [-12.942, 2.189, 13.321], [-20.294, 2.182, 13.312], [-3.563, 5.357, 13.284], [-10.927, 5.358, 13.276], [-18.279, 5.352, 13.278], [-1.881, 2.053, 13.347], [-9.243, 2.057, 13.346], [-16.6, 2.043, 13.347], [-22.019, 5.451, 13.309], [-7.326, 5.452, 13.322], [-14.677, 5.455, 13.35], [-3.353, 3.024, 13.729], [-10.712, 3.034, 13.724], [-18.066, 3.023, 13.718], [-2.197, 0.432, 13.944], [-9.577, 0.437, 13.937], [-16.924, 0.423, 13.961], [-0.437, 2.648, 14.167], [-7.796, 2.642, 14.163], [-15.162, 2.644, 14.164], [-7.588, 5.62, 15.014], [-14.891, 5.602, 15.052], [-0.146, 5.616, 15.008], [-6.893, 0.855, 17.095], [-6.806, 4.155, 17.149], [-10.015, 2.869, 17.125], [-13.178, 1.279, 17.007], [-10.072, 6.247, 17.055], [-13.054, 4.63, 17.074], [-16.438, 3.373, 17.134], [-19.593, 1.784, 17.034], [-16.496, 6.812, 17.054], [-19.495, 5.159, 17.043], [-22.761, 3.78, 17.136], [-3.797, 2.337, 17.049], [-22.806, 7.252, 17.165], [-3.801, 5.718, 17.065], [-4.911, 0.624, 19.749], [-4.872, 4.004, 19.844], [-8.092, 2.528, 19.855], [-11.291, 1.124, 19.718], [-8.1, 5.903, 19.77], [-11.2, 4.512, 19.82], [-14.347, 3.03, 19.75], [-17.522, 1.672, 19.833], [-14.414, 6.394, 19.665], [-17.542, 5.032, 19.798], [-20.643, 3.484, 19.772], [-23.87, 2.14, 19.889], [-20.614, 6.863, 19.723], [-23.828, 5.504, 19.834], [-3.049, 0.322, 22.737], [-3.049, 3.694, 22.737], [-6.202, 2.248, 22.737], [-9.355, 0.803, 22.737], [-6.202, 5.62, 22.737], [-9.355, 4.175, 22.737], [-12.508, 2.73, 22.737], [-15.66, 1.285, 22.737], [-12.508, 6.102, 22.737], [-15.66, 4.657, 22.737], [-18.813, 3.212, 22.737], [-21.966, 1.767, 22.737], [-18.813, 6.584, 22.737], [-21.966, 5.139, 22.737], [-7.253, 0.643, 25.597], [-7.253, 4.015, 25.597], [-10.406, 2.57, 25.597], [-13.559, 1.124, 25.597], [-10.406, 5.942, 25.597], [-13.559, 4.496, 25.597], [-16.712, 3.051, 25.597], [-19.864, 1.606, 25.597], [-16.712, 6.423, 25.597], [-19.864, 4.978, 25.597], [-23.017, 3.533, 25.597], [-4.1, 2.088, 25.597], [-23.017, 6.905, 25.597], [-4.1, 5.46, 25.597]]}, "run_times": ["search of a film's placings with PET-MAD (164 atoms): 133 s on 16 vCPUs (Intel Xeon).", "r²SCAN+rVV10 relaxation of a slab, 5 runs (56 to 164 atoms): 60 to 715 s each on 16 vCPUs (AMD EPYC, Intel Xeon).", "r²SCAN+rVV10 levels of a slab (164 atoms): 135 s on 16 vCPUs (AMD EPYC)."]}